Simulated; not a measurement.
{"formula": "SrLuCuS3", "space_group": "Cmcm", "property": "point defect", "of": {"defect": "S vacancy", "site": ["S", "8f", 0, 0.3653, 0.5648]}, "method": {"name": "HSE06 supercell at one k-point, with the atoms held where r²SCAN left them after a search in PBEsol, and corrected for its size", "program": "VASP 6.6.1, with our DFT code for the band gap and the permittivities, and pydefect 0.10.1 for the correction", "known_error": "Seven anion vacancies' levels were 0.5 eV from measured ones on average."}, "notes": ["The remaining notes are on the crystal's structure and ground state.", "r²SCAN puts Cu's and Ag's filled d levels too high, so such a compound's gap is typically 0.6 to 1.1 eV too narrow, and can close."], "caution": "Some of these results are doubtful; see the notes after them.", "structure": {"cell": {"a": 3.889, "b": 12.977, "c": 10.01}, "sites": [["Sr", "4c", 0, 0.2518, 0.25], ["Lu", "4a", 0, 0, 0], ["Cu", "4c", 0, 0.5283, 0.25], ["S", "4c", 0, 0.9256, 0.25], ["S", "8f", 0, 0.3653, 0.5648]], "relaxed_in": "r²SCAN", "starting_structure": "a measured one from the Crystallography Open Database"}, "values": {"host_band_gap_eV": 2.27, "stable_charges": [2, 1, 0], "further_charges_may_be_stable": true, "transition_levels": [{"charges": "+2/+1", "above_valence_band_eV": 1.09, "below_conduction_band_eV": 1.18}, {"charges": "+1/0", "above_valence_band_eV": 1.4, "below_conduction_band_eV": 0.87}]}, "ground_state": {"method": "r²SCAN", "program": "our DFT code", "energy_above_hull_meV_per_atom": 0, "magnetic_order": "none"}, "notes_on_the_results": {"notes": ["Charges from +2 to 0 were calculated, in a supercell of 60 atoms whose images lie 10.0 Å apart. There, at one mean-value k-point, away from Γ, VASP relaxed seven defect structures with PBEsol, and then, with r²SCAN, the best at each charge that the defect held. A relaxation stops, often at its first step in the second functional, once it is predicted to gain under 4 meV more in the first or 8 meV in the second, and that gain is counted. One that runs out of steps may have up to 50 meV left. The size correction (after Kumagai and Oba) uses a static permittivity of 11.7 to 17.7 by axis. Of two sites it is on the one that is lowest at a charge of +2, by 0.53 eV in PBEsol. Its other charges were started only there, and on another site its levels may differ.", "VASP then ran HSE06 on three of the defect's structures and on the perfect cell, with the atoms held. Those are the states that were stable in r²SCAN or might become so, and the hybrid hasn't tested any other charge. The valence-band top is the perfect cell's highest level, moved by r²SCAN's step from its k-point to the true top, and the gap of 2.3 eV is HSE06's by our DFT code.", "As the Fermi level rises through the gap, the defect's charge goes from +2 to +1, then 0. (+2/+1) lies 1.09 eV above the valence-band top and 1.18 eV below the conduction-band bottom. (+1/0) lies 1.40 eV above the valence-band top and 0.87 eV below the conduction-band bottom. No negative state was found to be stable in the gap.", "Counting from the valence-band top, the study from r²SCAN's energies, in the same gap, has (+2/+1) at 1.10 eV; (+1/0) at 1.36 eV.", "At a charge of +2, its nearest Cu (at first 2.31 Å away) moves about 0.45 Å outwards, and its 2 nearest Lu (at first 2.69 Å away) move about 0.25 Å outwards. At a charge of +1, with one unpaired electron and 56% of the atoms' spin on one Cu and two Lu, its nearest Cu (at first 2.31 Å away) moves about 0.05 Å inwards, and its 2 nearest Lu (at first 2.69 Å away) move about 0.1 Å outwards. At a charge of 0, its nearest Cu (at first 2.31 Å away) moves about 0.5 Å inwards, and its 2 nearest Lu (at first 2.69 Å away) move by under 0.05 Å on average.", "No run was made at a negative charge, since the search stops where PBEsol shows no level of the defect's own for more electrons, so such a state isn't ruled out.", "The remaining notes are on the crystal's structure and ground state.", "An estimate puts this formula's other structure higher. It rests on a stored DFT result in our DFT code's r²SCAN+rVV10, shifted by a fit to the scale of our DFT code's r²SCAN. Only the shift depends on a structure that a learned potential relaxed."]}, "run_times": {"this_property": ["Our DFT code, r²SCAN single point (12 atoms, 48 k-points): 11 s on 4 vCPUs (Intel Xeon).", "Our DFT code, HSE06 single point (12 atoms, 48 k-points): 44 s on 16 vCPUs (AMD EPYC).", "Our DFT code, r²SCAN single point with band energies (12 atoms, 96 k-points, bands at 4 k-points): 18 s on 4 vCPUs (Intel Xeon).", "Our DFT code, r²SCAN DFPT Γ-point phonons, permittivity and Born charges with their ground state (12 atoms, 81 k-points, further k-points of its own for the field's response): 51 s on 16 vCPUs (AMD EPYC).", "pydefect, finite-size charge corrections, 9 runs: 2 to 3 s each on 4 vCPUs, summing to 23 s.", "Its runs, timed or not, include those on the perfect crystal, and the semilocal search for the defect's structures."]}}